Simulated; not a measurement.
{"formula": "PdP2S6", "space_group": "C2", "property": "Bader charges", "method": {"name": "r²SCAN+rVV10, with Bader's analysis of the density", "program": "our DFT code", "known_error": "In our tests on over 100 crystals, our DFT code's and VASP's mean charges of an element differed by 0.01 e in the median, and by about 0.3 e at most, in perchlorates, where our DFT code's match a calculation with all the electrons."}, "notes": ["A Bader charge is not an oxidation state: in a salt it's usually smaller, and in an alloy it also counts how the atoms share the space.", "Our own script averages the atoms' charges, and gives any maximum of the density on a bond between two like atoms of a non-metal or metalloid to those atoms."], "caution": "The crystal's structure or ground state is in some doubt; see the notes after the results.", "structure": {"cell": {"a": 5.796, "b": 10.041, "c": 6.71, "beta": 106.09}, "sites": [["Pd", "2a", 0, 0, 0], ["P", "4c", 0.0541, 0.6668, 0.1678], ["S", "4c", 0.2357, 0.8402, 0.2465], ["S", "4c", 0.2389, 0.1591, 0.244], ["S", "4c", 0.2406, 0.0012, 0.7556]], "relaxed_in": "r²SCAN+rVV10", "starting_structure": "a calculated one from the Alexandria database"}, "values": {"mean_charges_e": {"Pd": 0.59, "P": 1.31, "S": -0.54}, "mean_basin_volumes_Å3": {"Pd": 14.5, "P": 10.7, "S": 25.3}}, "ground_state": {"method": "r²SCAN+rVV10", "program": "our DFT code", "energy_above_hull_meV_per_atom": 48, "magnetic_order": "none"}, "notes_on_the_results": {"notes": ["The remaining notes are on the crystal's structure and ground state.", "At its size, the gap in r²SCAN+rVV10 is typically 20 to 40% too narrow, by our tests, and can be under half the real one."]}, "run_times": {"this_property": ["Our DFT code, r²SCAN+rVV10 single point with Bader charges (9 atoms, 245 k-points): 12 s on 16 vCPUs (AMD EPYC)."]}}